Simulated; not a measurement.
{"formula": "ZnBr2", "space_group": "I4_1/acd", "property": "large polarons", "method": {"name": "r²SCAN+rVV10, by Fröhlich's model and Feynman's solution of it, from the band masses, the Born charges and the vibrations at Γ, with the response to a field in r²SCAN", "program": "dft", "known_error": "In our tests on six simple semiconductors and halides, the electrons' coupling lay within 20% of the value that follows from measurements in five (listed by Devreese, arXiv:cond-mat/0004497) and was half of it in CuCl (whose measured phonon we took from memory), and holes, edges of d or f bands and compounds of Pb, Bi or Po weren't tested."}, "notes": ["Spin–orbit coupling is left out. Where an edge is made of the levels of Br, other than s levels, it can change that carrier's mass severalfold, and the other values change with the mass.", "Masses are in electron masses, at the polar phonons' energy from each band edge, and α is the Fröhlich coupling. The model leaves out short-range forces, which can trap a carrier whatever its α.", "The remaining notes are on the crystal's structure and ground state.", "The gap of a halide in r²SCAN+rVV10 is typically 25 to 35% too narrow, by our tests."], "structure": {"origin_choice": 2, "cell": {"a": 11.204, "c": 21.837}, "sites": [["Zn", "32g", 0.1159, 0.1244, 0.3128], ["Br", "16d", 0, 0.25, 0.0042], ["Br", "16e", 0.2429, 0, 0.25], ["Br", "32g", 0.0082, -0.0015, 0.8755]], "relaxed_in": "r²SCAN+rVV10", "starting_structure": "a measured one from the Crystallography Open Database"}, "values": {"electron_frohlich_coupling": 1.4, "electron_polaron_binding_meV": 32, "electron_polaron_mass_m_e": 0.43, "hole_frohlich_coupling": 3.46, "hole_polaron_binding_meV": 80, "hole_polaron_mass_m_e": null, "mean_longitudinal_polar_phonon_meV": 22}, "ground_state": {"method": "r²SCAN+rVV10", "program": "dft", "energy_above_hull_meV_per_atom": 0, "magnetic_order": "none"}, "notes_on_the_results": {"notes": ["ε∞ is 3.43 and ε₀ is 5.11, and 1/ε∞ − 1/ε₀, as a mean over directions, is 0.0954. The longitudinal polar modes that screen most lie between 9 and 30 meV. One mean stands for them only roughly.", "Electrons, at Γ: the conductivity mass is 0.33, and α uses ⟨√m⟩² = 0.33. Summed over the polar modes, α is 1.40, and with a mean phonon of 22 meV the length √(ħ/2mω) is 22.9 Å. The polaron is bound by 31.6 meV, and its mass is 0.43.", "Holes, at Γ: the conductivity mass is 2.1, and α uses ⟨√m⟩² = 2.0, over 3 bands. Summed over the polar modes, α is 3.46, and with a mean phonon of 22 meV the length √(ħ/2mω) is 9.3 Å. The polaron is bound by 80.2 meV, and its mass is 4.7. The bands' mixing, which is left out, would make the polaron heavier. By direction and band, the masses run from about 0.41 to 7.5 or more, so one mass stands for them only roughly. The band is no ellipsoid, and by a rough estimate its warping could change the polaron's mass by over a fifth. So the polaron's mass counts as no value.", "Each band within 0.12 eV of an edge is calculated out to 0.4 Å⁻¹ from it, and interpolated smoothly between the calculated directions. The conductivity mass is from the carriers' mean squared speed in those bands, by Boltzmann's weights. Their kT is set to two fifths of the phonons' energy, so that a parabolic band's current would be carried at that energy.", "For the coupling and the range of masses, a band is taken as a parabola in each direction, which understates α and the polaron's mass where it flattens further out. Where it doesn't reach the phonons' energy, the parabola is fitted where it comes nearest to that, and is rough. In the coupling, a split-off band counts by its Boltzmann factor at 300 K, or is left out if it's over 0.04 eV away and flat in some direction. A polaron's mass is the conductivity mass times the factor that Feynman's whole solution gives for the ellipsoid that best fits its band."]}, "run_times": {"this_property": ["r²SCAN+rVV10 finite-difference Γ-point phonons with their ground state (48 atoms, 2×2×2 k-mesh): 3.8 min on 16 vCPUs (Intel Xeon).", "r²SCAN DFPT permittivity and Born charges with their ground state (48 atoms, 2×2×2 k-mesh, further k-points of its own for the field's response): 49 s on 16 vCPUs (AMD EPYC).", "r²SCAN+rVV10 single point with band energies (48 atoms, 2×2×2 k-mesh, bands at 49 k-points): 49 s on 16 vCPUs (Intel Xeon).", "Together these used 87 vCPU-minutes."]}}